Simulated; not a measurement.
{"conductor": "Ru (hcp)", "boundary": "(10-19)[1-210] symmetric tilt boundary", "disorientation_deg": 23, "series": ["The resistance of grain boundaries in Ru (hcp): symmetric tilt about [1-210]", "The resistance of the (10-19)[1-210] symmetric tilt boundary in hcp conductors"], "method": "Landauer transmission at zero bias between two semi-infinite perfect crystals, from plane-wave PAW DFT in our DFT code, in r²SCAN, PBEsol and LAK (the meta-GGA of Lebeda, Aschebrock and Kümmel), all on one structure. The junction's potential comes from a slab of 228 atoms, with about 15 Å or more of each crystal, k-points that span 38 Å or more, a Gaussian smearing of 0.1 eV and no search for lower electronic states. Each crystal's potential comes from a bulk run of its own. The plane waves fade out smoothly around 450 eV in r²SCAN, 360 eV in PBEsol and 570 eV in LAK. The conductance per area, G, is averaged over the electrons' energies at 300 K, with the atoms at rest, and is summed over 367 inequivalent k-points in r²SCAN, which the program refined. With G₁ and G₂ the perfect crystals' ballistic conductances, the specific resistance is 1/G − (1/G₁ + 1/G₂)/2, a formula that takes the arriving electrons' directions to be randomised. 1 fΩ m² is 10⁻¹⁵ Ω m². In r²SCAN, PBEsol and LAK we left out the program's second self-consistent run, at 300 K and on refined k-points.", "structure_found_by": "The clean boundary is flat, ordered and at 0 K. 7,360 trials on interatomic potentials, ranked by the learned potential PET-MAD, proposed its forms. r²SCAN relaxed the best in a periodic bicrystal, whose boundaries are about 17 Å apart, and this is the lowest that ended soundly, or the simplest that ties with it. It was then set between two perfect crystals at r²SCAN's lattice, which were held at the offset of that bicrystal's grains, and r²SCAN relaxed the 23 Å between them again, in a slab with about 7 Å or more of each.", "tests": "On 15 ordered grain boundaries in 11 conductors, 25 Å of each crystal in the slab changed the resistance by at most 0.5%. Relaxing a region about 10 Å thicker around each of those boundaries changed its resistance by at most 2%. As a second code, SIESTA with TBtrans repeated 200 of our smaller ordered boundaries in PBEsol, on the same structures and by the same formula. Of those, 95 had a guest, and 183 were drawn at random. It gave no result on 2 more. Our DFT code's whole resistance differed from SIESTA's by a median 1.3%, and by at most 20%.", "lab_check": "This method missed its lab check. As a share of what measured polycrystals show for each boundary crossed, which is itself uncertain by up to twofold, the median resistance of clean coincidence boundaries was about 90% in Al, 20% in Cu and 20% in Ni. Against less certain measurements it was about 50% in Au and 80% in Mo. Aluminium's coherent twin resisted 9 times as much as in its one measurement, in each of two programs. Earlier studies by this method missed too, as real boundaries in bulk metals resisted more than the calculated ones.", "doubts": ["Some of these results are doubtful; see the notes after them."], "results": {"r²SCAN": {"specific_resistance_fOhm_m2": 0.715, "conductance_per_fOhm_m2": 0.7704, "perfect_crystal's_ballistic_conductance_per_fOhm_m2": 1.72, "percent_of_channels_reflected": 55.1, "program's_estimate_of_the_k_sum's_error_in_the_conductance_percent": 0.9}, "PBEsol": {"specific_resistance_fOhm_m2": 0.717, "conductance_per_fOhm_m2": 0.7671, "perfect_crystal's_ballistic_conductance_per_fOhm_m2": 1.7, "percent_of_channels_reflected": 55.0, "program's_estimate_of_the_k_sum's_error_in_the_conductance_percent": 0.9}, "LAK": {"specific_resistance_fOhm_m2": 0.718, "conductance_per_fOhm_m2": 0.7699, "perfect_crystal's_ballistic_conductance_per_fOhm_m2": 1.72, "percent_of_channels_reflected": 55.3, "program's_estimate_of_the_k_sum's_error_in_the_conductance_percent": 0.9}}, "range_across_methods_as_percent_of_their_mean": 0.5, "resistivity_that_one_such_boundary_across_a_line_every_10_nm_would_add_uOhm_cm": {"r²SCAN": 7.15, "PBEsol": 7.17, "LAK": 7.18}, "copper_calculated_likewise": {"boundary": "Σ5 (210)[001] symmetric tilt boundary", "specific_resistance_fOhm_m2": {"r²SCAN": 0.142, "PBEsol": 0.14, "LAK": 0.146}, "this_boundary's_over_that": {"r²SCAN": 5.0, "PBEsol": 5.1, "LAK": 4.9}}, "the_boundary": {"about": "In r²SCAN, for the clean boundary in the periodic bicrystal. A bond joins atoms within 3.24 Å. An atom is disturbed if its neighbours lie, as a root mean square, over a tenth of the shortest bond from their places in either grain.", "lattice_constants_A": [2.704, 2.704, 4.262], "energy_J_m2": 1.811, "excess_volume_A3_per_A2": 0.21, "repeat's_area_A2": 58.1, "the_boundary's_plane_is": "no mirror or glide plane", "disturbed_atoms_per_nm2": 34.4, "net_bonds_missing_per_nm2": 13.8, "shortest_distances_A": {"bicrystal": {"Ru–Ru": 2.44}, "bulk": {"Ru–Ru": 2.64}}}, "its_electrons": {"method": "r²SCAN", "percent_reflected_at_0.15_eV_below_the_Fermi_level_at_it_and_0.15_eV_above": [54, 55, 56], "least_and_most_Bader_charge_e": {"between_the_crystals": {"Ru": [-0.05, 0.05]}, "in_the_lower_crystal": {"Ru": 0.0}}}, "structure": {"repeat_in_the_plane_A": [[2.7041, 0.0, 0.0], [-1.3521, 21.5031, 0.0]], "lower_crystal": {"fills_the_heights_below_A": 5.664, "vectors_A": [[-2.7041, 0.0, 0.0], [1.3521, -21.5031, 0.0], [-1.3521, 2.2954, 0.4642]], "atoms_A": [["Ru", -1.352, -0.018, 6.399], ["Ru", 0.0, 0.325, 8.643]]}, "atoms_between_A": [["Ru", 1.352, 8.044, 5.861], ["Ru", 1.352, 19.191, 5.944], ["Ru", 0.0, 10.338, 6.327], ["Ru", 1.352, -0.015, 6.416], ["Ru", 1.352, 12.636, 6.78], ["Ru", 0.0, 2.273, 6.887], ["Ru", 0.0, 14.935, 7.24], ["Ru", 1.352, 4.564, 7.346], ["Ru", 1.352, 17.239, 7.715], ["Ru", 0.0, 6.842, 7.81], ["Ru", 0.0, 19.536, 8.186], ["Ru", 1.352, 9.14, 8.25], ["Ru", 0.0, 11.439, 8.705], ["Ru", 0.0, 0.33, 8.666], ["Ru", 1.352, 13.739, 9.166], ["Ru", 1.352, 2.611, 9.16], ["Ru", 0.0, 16.043, 9.617], ["Ru", 0.0, 4.894, 9.616], ["Ru", 1.352, 7.188, 10.043], ["Ru", 1.352, 18.349, 10.11], ["Ru", 0.0, 9.488, 10.48], ["Ru", 0.0, 20.648, 10.583], ["Ru", 1.352, 11.784, 10.923], ["Ru", 0.0, 1.42, 11.11], ["Ru", 0.0, 14.082, 11.389], ["Ru", 1.352, 3.743, 11.551], ["Ru", 1.352, 16.379, 11.838], ["Ru", 0.0, 5.996, 12.011], ["Ru", 0.0, 18.705, 12.356], ["Ru", 1.352, 8.32, 12.407], ["Ru", 1.352, 20.932, 12.853], ["Ru", 0.0, 10.594, 12.874], ["Ru", 1.352, 12.872, 13.314], ["Ru", 1.352, 1.847, 13.31], ["Ru", 0.0, 15.196, 13.739], ["Ru", 0.0, 4.066, 13.969], ["Ru", 1.352, 17.466, 14.222], ["Ru", 1.352, 6.363, 14.204], ["Ru", 0.0, 8.644, 14.639], ["Ru", 0.0, 19.89, 14.933], ["Ru", 1.352, 10.867, 15.105], ["Ru", 0.0, 0.57, 15.121], ["Ru", 0.0, 13.245, 15.519], ["Ru", 1.352, 15.478, 15.99], ["Ru", 1.352, 4.738, 16.178], ["Ru", 0.0, 17.753, 16.376], ["Ru", 1.352, 7.474, 16.596], ["Ru", 0.0, 2.646, 16.645], ["Ru", 0.0, 9.649, 17.118], ["Ru", 1.352, 0.191, 17.265], ["Ru", 1.352, 12.034, 17.341], ["Ru", 1.352, 19.526, 17.666], ["Ru", 0.0, 14.51, 17.99], ["Ru", 0.0, 5.961, 18.214], ["Ru", 1.352, 16.627, 18.315], ["Ru", 1.352, 3.713, 18.616], ["Ru", 0.0, 1.451, 19.122], ["Ru", 1.352, 10.211, 19.343], ["Ru", 0.0, 12.448, 19.398], ["Ru", 0.0, 20.639, 19.636], ["Ru", 0.0, 8.029, 19.846], ["Ru", 1.352, 18.397, 20.157], ["Ru", 1.352, 5.676, 20.41], ["Ru", 0.0, 16.096, 20.521], ["Ru", 0.0, 3.405, 20.905], ["Ru", 1.352, 13.875, 21.04], ["Ru", 1.352, 1.117, 21.363], ["Ru", 0.0, 11.381, 21.589], ["Ru", 1.352, 9.152, 21.84], ["Ru", 1.352, 20.358, 21.891], ["Ru", 0.0, 6.876, 22.33], ["Ru", 0.0, 18.04, 22.34], ["Ru", 1.352, 4.595, 22.824], ["Ru", 1.352, 15.755, 22.828], ["Ru", 0.0, 13.434, 23.228], ["Ru", 0.0, 2.308, 23.313], ["Ru", 1.352, 11.108, 23.744], ["Ru", 1.352, 0.028, 23.8], ["Ru", 0.0, 8.827, 24.147], ["Ru", 1.352, 19.232, 24.269], ["Ru", 1.352, 6.541, 24.598], ["Ru", 0.0, 16.925, 24.722], ["Ru", 0.0, 4.258, 25.089], ["Ru", 1.352, 14.62, 25.18], ["Ru", 1.352, 1.968, 25.56], ["Ru", 0.0, 12.327, 25.651], ["Ru", 1.352, 10.01, 26.09], ["Ru", 1.352, 21.176, 26.038], ["Ru", 0.0, 18.876, 26.495], ["Ru", 0.0, 7.731, 26.547], ["Ru", 1.352, 16.582, 26.964], ["Ru", 1.352, 5.443, 27.015], ["Ru", 0.0, 14.279, 27.421], ["Ru", 0.0, 3.153, 27.493], ["Ru", 1.352, 11.98, 27.881], ["Ru", 1.352, 0.86, 27.958], ["Ru", 0.0, 9.69, 28.345], ["Ru", 1.352, 20.068, 28.429], ["Ru", 1.352, 7.397, 28.795], ["Ru", 0.0, 17.774, 28.893]], "upper_crystal": {"fills_the_heights_above_A": 29.086, "vectors_A": [[2.7041, 0.0, 0.0], [-1.3521, 21.5031, 0.0], [1.3521, -2.2954, 0.4642]], "atoms_A": [["Ru", 2.704, 21.521, 23.786], ["Ru", 1.352, 21.178, 26.03]]}}, "notes_on_the_results": {"doubts": ["In the transmission's longer slab r²SCAN leaves a force of 0.12 eV/Å on a relaxed atom."]}, "run_times": ["r²SCAN relaxation between two leads, in our DFT code (160 atoms): 37 s on one H100.", "r²SCAN transmission in our DFT code (228 atoms): 354 s on one H100.", "PBEsol transmission in our DFT code (228 atoms): 417 s on one H100.", "LAK transmission in our DFT code (228 atoms): 367 s on one H100."]}